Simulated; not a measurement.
{"formula": "K3ScZr2S6", "space_group": "C2/m", "property": "electric field gradients and quadrupole couplings", "method": {"name": "r²SCAN", "program": "dft", "known_error": "In our tests on 74 crystals, 83 quadrupole couplings of various elements lay typically 10% from the measured ones, and within 25% four times in five, though small ones can be far off."}, "notes": ["The gradients are for atoms at rest. Vzz is the tensor's principal value of largest size. A coupling is the size of eQVzz/h, for the isotope's tabulated quadrupole moment Q (Stone, IAEA, INDC(NDS)-0833, 2021). A site's number counts its element's sites in the structure's order."], "values": {"sites": {"K1": {"Vzz_1e21_V_per_m2": -2.81, "asymmetry": 0.04, "isotope": "39K", "quadrupole_coupling_size_MHz": 4.09, "highest_NQR_line_MHz": 2.05}, "K2": {"Vzz_1e21_V_per_m2": -2.81, "asymmetry": 0.02, "isotope": "39K", "quadrupole_coupling_size_MHz": 4.09, "highest_NQR_line_MHz": 2.05}, "Sc": {"Vzz_1e21_V_per_m2": -0.51, "asymmetry": 0.04, "Vzz_axis": "at 55° to its shortest bond (to S)", "isotope": "45Sc", "quadrupole_coupling_size_MHz": 2.73, "highest_NQR_line_MHz": 0.584}, "Zr": {"Vzz_1e21_V_per_m2": -1.03, "asymmetry": 0.02, "isotope": "91Zr", "quadrupole_coupling_size_MHz": 4.37, "highest_NQR_line_MHz": 1.31}, "S1": {"Vzz_1e21_V_per_m2": -0.59, "asymmetry": 0.59, "isotope": "33S", "quadrupole_coupling_size_MHz": 0.989, "highest_NQR_line_MHz": 0.523}, "S2": {"Vzz_1e21_V_per_m2": -0.58, "asymmetry": 0.63, "isotope": "33S", "quadrupole_coupling_size_MHz": 0.979, "highest_NQR_line_MHz": 0.522}}}, "structure": {"cell": {"a": 6.534, "b": 11.315, "c": 7.674, "beta": 106.48}, "sites": [["K", "2a", 0, 0, 0], ["K", "4g", 0, 0.3334, 0], ["Sc", "2d", 0, 0.5, 0.5], ["Zr", "4h", 0, 0.1666, 0.5], ["S", "4i", 0.2331, 0, 0.6991], ["S", "8j", 0.2331, 0.3333, 0.6991]], "relaxed_in": "r²SCAN", "starting_structure": "a calculated one from the Alexandria database"}, "ground_state": {"method": "r²SCAN", "program": "dft", "energy_above_hull_meV_per_atom": 13, "magnetic_order": "none"}, "notes_on_the_results": {"notes": ["At K1, K2, Zr, S1 and S2, a coarser mesh of k-points may change the gradient by up to a quarter, or by 0.04 × 10²¹ V/m² where it is small."]}, "run_times": {"this_property": ["r²SCAN single point with electric field gradients, 2 runs (12 atoms): 17 s (360 k-points) and 20 s (672 k-points) on 16 vCPUs (Intel Xeon)."]}}